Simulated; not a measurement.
{"formula": "MgSiP2", "space_group": "I-42d", "property": "relaxed structure and ground state", "method": {"name": "optB88-vdW", "program": "VASP 6.6.1", "in_general": "The crystal is relaxed with density functional theory in VASP, a plane-wave PAW code, using optB88-vdW, a nonlocal van der Waals functional, with spin. DFT starts from a learned potential's guess (PET-MAD or PET-OMat) where that lies near the starting structure, and from the starting structure too where the guess goes far. A few collinear magnetic orders are tried wherever a moment survives, and the relaxation keeps the starting symmetry unless such an order lowers it. All this is at 0 K, for perfectly ordered crystals, without zero-point energy, spin–orbit coupling or a Hubbard U. VASP gives the energies, forces and stresses, and our own optimiser moves the atoms and the cell, with the stress corrected for the finite cutoff."}, "structure": {"cell": {"a": 5.725, "c": 10.304}, "sites": [["Mg", "4a", 0, 0, 0], ["Si", "4b", 0, 0, 0.5], ["P", "8d", 0.2898, 0.25, 0.125]], "relaxed_in": "optB88-vdW", "starting_structure": "a calculated one from the Open Quantum Materials Database", "before_relaxation": {"space_group": "I-42d", "cell": {"a": 5.737, "c": 10.253}, "sites": [["Mg", "4a", 0, 0, 0], ["Si", "4b", 0, 0, 0.5], ["P", "8d", 0.2911, 0.25, 0.125]]}}, "values": {"volume_Å3_per_atom": 21.1, "density_g_per_cm3": 2.25, "formation_energy_eV_per_atom": -0.494, "band_gap_eV": 1.47, "least_direct_gap_eV": 1.47, "magnetic_order": "none"}, "notes_on_the_results": {"notes": ["Relaxed MgSiP₂: space group I-42d, 8 atoms in the primitive cell, 21.10 Å³ per atom, 2.25 g/cm³", "Neighbours: Mg has 4 P at 2.54 Å [MgP₄ tetrahedron, angles 105 to 119°]. Si has 4 P at 2.27 Å [SiP₄ tetrahedron]. P has 2 Si at 2.27 Å (116° apart) and 2 Mg at 2.54 Å. The shortest Mg–Mg distance is 3.85 Å, Mg–Si 3.85 Å and Si–Si 3.85 Å.", "Formation energy: −0.494 eV per atom, from hcp Mg (space group P6_3/mmc), Si (space group Fd-3m) and black P (space group Cmce; measured enthalpies start from red P or else from white P, which lies higher).", "Magnetism: no moments survive from a start with parallel spins.", "Band gap (optB88-vdW): 1.47 eV, direct, at Γ."]}, "run_times": {"this_calculation": ["VASP, optB88-vdW single point, 2 runs (8 atoms): 26 s (32 k-points, spin-polarised, light settings) and 32 s (147 k-points) on 16 vCPUs.", "The learned potential PET-OMat, finite-difference Hessian to precondition DFT's relaxation (8 atoms): 12 s on 4 vCPUs (AMD EPYC).", "VASP, optB88-vdW relaxation (8 atoms, 32 k-points, 3 steps): 42 s on 16 vCPUs (AMD EPYC).", "VASP, optB88-vdW single point with band energies (8 atoms, 75 k-points, bands at 41 k-points): 33 s on 16 vCPUs (AMD EPYC).", "Together these used 36 vCPU-minutes."]}}